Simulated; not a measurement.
{"formula": "LiMg2Ga", "space_group": "Fm-3m", "property": "dilute substitutional solute", "of": {"solute": "Al"}, "method": {"name": "r²SCAN supercell, relaxed in a fixed cell and corrected for its strain", "program": "dft", "known_error": "In pure non-magnetic metals, plain r²SCAN missed 22 measured heats of solution by 0.13 eV on average and up to 0.5, 32 changes of volume by 0.6 Å³ and up to 3.8, with transition metals' the worst, and 18 bindings with a vacancy by 0.07 eV and up to 0.2, and all three heats at saturation were 0.3 to 0.7 eV too high; no compound was checked."}, "notes": ["One atom of Al took the place of one of Ga or Mg or Li in a supercell of 48 atoms that repeats every 9.4 Å, and the atoms were relaxed in the fixed cell. Each of three unlike sites was calculated.", "Only the kinds of vacancy beside the solute were calculated, and the host's commonest may be another."], "values": {"replaces": "Ga", "heat_of_solution_from_its_element_eV": -0.07, "chemical_potential_of_the_replaced_atom_for_that_heat_from_its_element_eV": -0.6, "heat_of_solution_at_saturation_eV": 0.12, "change_of_volume_Å3_per_solute_atom": 4.6, "strongest_binding_with_a_neighbouring_vacancy_eV": -0.05, "that_vacancy_is_of": "Mg"}, "structure": {"cell": {"a": 6.616}, "sites": [["Li", "4a", 0, 0, 0], ["Mg", "8c", 0.25, 0.25, 0.25], ["Ga", "4b", 0.5, 0.5, 0.5]], "relaxed_in": "r²SCAN", "starting_structure": "a measured one from the Crystallography Open Database"}, "ground_state": {"method": "r²SCAN", "program": "dft", "energy_above_hull_meV_per_atom": 3, "magnetic_order": "none"}, "notes_on_the_results": {"notes": ["Its heat of solution on Ga is −0.07 eV, counted from fcc Al (space group Fm-3m), so dissolving it gives off heat. That is for the growth of the host that favours the solute most, with a chemical potential, counted from the element at 0 K, of −0.60 eV for Ga, in equilibrium with elemental Mg, solid Li₃Mg₄Ga₂ from Alexandria and solid LiMg₄Ga₂ from Alexandria. The heat would be 0.61 eV on Mg and 0.79 eV on Li, in the growth that favours each. At saturation the heat on Ga is 0.12 eV, with chemical potentials, counted from the elements at 0 K, of −0.19 eV for Al and −0.60 eV for Ga, in equilibrium with elemental Mg, solid Li₃Mg₄Ga₂ from Alexandria, solid LiMg₄Ga₂ from Alexandria and solid Li₄MgGa₂Al from OQMD. That heat depends on how stable solid Li₃Mg₄Ga₂, solid LiMg₄Ga₂ and solid Li₄MgGa₂Al really are, for which only a predicted structure was used. The higher the heat at saturation, the less dissolves.", "With the Al on Ga, relaxing moves the nearest atoms: 8 Mg by 0.03 Å outwards; 6 Li by 0.04 Å inwards. The Al stays on the site, and as nearest neighbours has 8 Mg at 2.90 Å and 6 Li at 3.27 Å. By the cell's stress and the host's bulk modulus, each atom of Al would swell the crystal by 4.6 Å³, or 25% of a mean atom's volume. This state has no moments, and no run started with one on the solute.", "On Mg the Al would change the volume by −3.4 Å³, and has 4 Li at 2.78 Å, 4 Ga at 2.78 Å and 6 Mg at 3.31 Å. On Li it would change the volume by +5.6 Å³, and has 8 Mg at 2.87 Å and 6 Ga at 3.33 Å.", "Its binding energy with a vacancy of Mg at 2.86 Å is −0.05 eV, so they repel. There the Al, which is on Ga, hardly moves towards the empty site or away. With other neighbours it is −0.05 eV for Li at 3.31 Å. Each is counted from the solute and the vacancy in cells of their own, with every cell corrected for its strain. A lone vacancy takes −0.33 eV on Mg and −0.24 eV on Li, in the growth for which the heat of solution is given. In the cell that gives the binding of −0.05 eV, one Mg lies 5.5 Å away, about as far as the supercell reaches, yet its bond to one Mg, which is 4.7 Å from the defect, goes from 3.31 to 3.53 Å. So the distortion may be that of the defect and its copies together, and a lone one's may differ.", "No site between the atoms was calculated. Each cell was relaxed again after the Al, or a lone vacancy's neighbour, had been pushed 0.3 Å off its place, so that no symmetry could hold it. That gained no more than 0.02 eV. A lower form may still have been missed. Zero-point motion and the entropy of vibrations are left out."]}, "run_times": {"this_property": ["Choice of a supercell: 4 s on 16 vCPUs (Intel Xeon).", "r²SCAN single point, 3 runs (4 atoms, 12×12×12 k-mesh): 4 to 5 s each on 4 vCPUs (Intel Xeon), summing to 13 s.", "r²SCAN single point, 7 runs (144 k-points): from 39 s to 3.3 min (both of those: 47 atoms) on 16 vCPUs (Intel Xeon), summing to 11 min.", "r²SCAN relaxation in a fixed cell, 21 runs (18 k-points): from 9 s (48 atoms, 3 steps) to 77 s (47 atoms, 9 steps) on 16 vCPUs, summing to 13 min.", "Together these used 6.3 vCPU-hours.", "Its runs, timed or not, include those on the perfect crystal, but not any shared ones behind its elements' energies and its competing phases."]}}